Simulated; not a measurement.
{"material": "CuSn with Fe on 2 of 10 Cu sites", "family": "alloyed compounds of solder joints and wire bonds", "design": {"compound": "CuSn", "pad_additive": "Fe", "pad_percent": 20, "solder_additive": "none", "solder_percent": 10}, "formula": "Cu4FeSn5", "started_from": "a structure of the plain compound from a list of calculated crystals, which a learned potential may have relaxed", "space_group_of_that_start": "P6_3/mmc", "method": "r²SCAN, at 0 K, with the cell and atoms relaxed and without spin–orbit coupling", "check_against_measurements": {"summary": "For plain compounds the change of volume passed its check against diffraction, where differences between two missed by 1.6 percentage points (root mean square, 106 crystals), or 2.1 for those of Fe and Co (19). So did an additive's effect on it in alloys without Fe or Co, missing by 0.8 in 10 series. The heat was compared with calorimetry on 52 crystals, and on 11 additions, whose effects it missed by 3.7 kJ for each mole of atoms, against a bar of 2.5, and the energy above rivals is unchecked.", "properties": {"change of volume": {"bar": "missed, with an error in an additive's effect of 1.01 percentage points in alloys with Fe or Co, the only ones that missed, against a bar of 1 and 1.7 for predicting no change", "least_change_taken_as_resolved": "2.2 percentage points"}, "heat of reaction": {"bar": "missed, with an error in a change of 11 kJ for each mole of atoms, against a bar of 8 and 27 for predicting no change", "least_change_taken_as_resolved": "11.1 kJ/mol of atoms"}}}, "warnings": "The compound is in the lowest of the ordered structures that were tried, which isn't always the one that is known, and it may form only when hot or under pressure. Most measured compounds of Cu, Ni, Fe and Co give out more heat than is calculated, so a positive heat needn't mean that one doesn't form. The rivals are the elements and a list of binary compounds, calculated in the same way, with no solid solutions or ternary compounds. Phonons aren't tested.", "volume_change_on_forming_from_the_solid_elements_percent": -4.73, "heat_of_formation_kJ_per_mole_of_atoms": -0.85, "energy_above_its_rivals_kJ_per_mole_of_atoms": 3.15, "rivals_lowest_mixture_by_shares_of_the_atoms": {"Fe": 0.1, "Sn": 0.1, "CuSn": 0.8}, "largest_move_of_an_atom_on_relaxing_angstrom": 0.05, "largest_strain_of_the_cells_shape_percent": 0.3, "passes_the_test_of_stability": true, "test_of_stability": "On relaxing, no atom moves by over 0.6 Å and the cell's shape strains by at most 12%. The crystal also lies at most 5 kJ for each mole of atoms above its rivals, or, if the compound without additives already lies above its own rivals, at most 5 kJ more than that.", "volume_cubic_angstrom_per_atom": 18.611, "density_g_per_cm3": 8.062, "structure_before_relaxing": {"cell_angstrom": [[7.9449, -3.5642, 0.0], [7.9449, 3.5642, 0.0], [-0.05, 0.0, 6.4766]], "symbols": ["Cu", "Cu", "Sn", "Sn", "Cu", "Cu", "Sn", "Sn", "Cu", "Cu", "Sn", "Sn", "Cu", "Cu", "Sn", "Sn", "Fe", "Fe", "Sn", "Sn"], "fractional_positions": [[0.1, 0.4, 0.75], [0.2, 0.5, 0.05], [0.21667, 0.18333, 0.1], [0.98333, 0.61667, 0.4], [0.5, 0.8, 0.95], [0.6, 0.9, 0.25], [0.61667, 0.58333, 0.3], [0.38333, 0.01667, 0.6], [0.7, 0.0, 0.55], [0.8, 0.1, 0.85], [0.81667, 0.78333, 0.9], [0.58333, 0.21667, 0.2], [0.9, 0.2, 0.15], [-0.0, 0.3, 0.45], [0.01667, 0.98333, 0.5], [0.78333, 0.41667, 0.8], [0.3, 0.6, 0.35], [0.4, 0.7, 0.65], [0.41667, 0.38333, 0.7], [0.18333, 0.81667, 0.0]]}, "structure_after_relaxing": {"cell_angstrom": [[7.9991, -3.5696, 0.0056], [7.9991, 3.5696, 0.0056], [-0.0459, -0.0, 6.5177]], "symbols": ["Cu", "Cu", "Sn", "Sn", "Cu", "Cu", "Sn", "Sn", "Cu", "Cu", "Sn", "Sn", "Cu", "Cu", "Sn", "Sn", "Fe", "Fe", "Sn", "Sn"], "fractional_positions": [[0.10087, 0.3968, 0.75186], [0.20208, 0.4956, 0.04828], [0.21814, 0.18085, 0.10211], [0.98635, 0.61565, 0.40119], [0.5044, 0.79792, 0.95172], [0.6032, 0.89913, 0.24814], [0.61092, 0.58585, 0.3047], [0.38435, 0.01365, 0.59881], [0.69823, 0.00113, 0.55072], [0.79848, 0.10001, 0.85166], [0.81915, 0.78186, 0.89789], [0.58238, 0.21987, 0.20351], [0.89999, 0.20152, 0.14834], [-0.00113, 0.30177, 0.44928], [0.01706, 0.98294, 0.5], [0.78013, 0.41762, 0.79649], [0.29683, 0.60252, 0.34883], [0.39748, 0.70317, 0.65117], [0.41415, 0.38908, 0.6953], [0.18696, 0.81304, -0.0]]}, "additives_sites": "One ordered arrangement, the lowest that the learned potential PET-MAD found on relaxing candidates. It also gave the starting volume.", "moments_from_a_parallel_start_bohr_magnetons": [0.0, 0.01, 0.0, -0.02, 0.01, 0.0, -0.03, -0.02, -0.0, 0.0, 0.0, -0.02, 0.0, -0.0, -0.03, -0.02, 2.53, 2.53, -0.03, -0.03], "unused_percentage": "Where the design's additive is \"none\", nothing is added, and the percentage beside it has no effect.", "run_times": ["search of arrangements with the learned potential PET-MAD (20 atoms): 32 s on 16 vCPUs (AMD EPYC).", "r²SCAN relaxation of the cell, 2 runs (20 atoms): 723 to 1,151 s each on 16 vCPUs (AMD EPYC).", "r²SCAN relaxation of the cell, 2 runs (20 atoms): 882 to 2,705 s each on 60 vCPUs (AMD EPYC, Intel Xeon)."]}